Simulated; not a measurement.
{"title": "Electromigration barriers: the Si adatom on Pt2Si(110)", "crystal": {"formula": "Pt2Si", "structure": "space group I4/mmm", "space group": "I4/mmm (139)", "r²SCAN conventional cell's edges in Å, and its angles": [3.944, 3.944, 5.959, 90.0, 90.0, 90.0]}, "face": "An ideal cut, bare and relaxed, with no search for a reconstruction or segregation. It has Si outermost. Of this plane's 2 ideal cuts it's the lowest in r²SCAN, at the exact composition. Those cuts are all between whole layers. A face with only part of its top layer wasn't among them, and can be lower.", "method": "Plane-wave PAW DFT, in a periodic slab of 80 atoms, 8.3 Å thick, with its lowest layers held, about 15 Å of vacuum and a dipole correction, at the perfect crystal's lattice at 0 K, with no spin–orbit coupling or zero-point energy. The learned potential PET-MAD proposed the starting structures, and gives none of the values. Structures and vibrations are r²SCAN's, without spin, with 0.25 eV of Gaussian smearing and k-points about 0.18 Å⁻¹ apart. Energies are single points on an interpolated mesh that is twice as fine, extrapolated from 0.15 eV of smearing to none, each with a search for lower electronic and magnetic states at 0.26 Å⁻¹. PBEsol and RPBE take those structures, scaled to their own volumes of the crystal. The smooth cutoff's middle is 570 eV in r²SCAN and 360 eV in the others. The vibrations of the saddle of hop 1 were run separately, in 10 minutes on an H100, and aren't among its listed runs.", "lab_check": "This method missed its lab check. The main method differed from 11 measured barriers of a metal's own adatom, on faces of Al, Cu, Ir, Rh and W, by 22% on average (9 too high), and gave no value for 1 more. Our limit for passing is 20%. Vacancies, formation energies and compounds' faces are unchecked.", "our_tests": "In r²SCAN, on pure metals, larger slabs moved 47 defects' easiest barriers on average by 5% of their mean size (0.29 eV at most, and 8 by over 10%), their formation energies by 10% (0.22 eV, and 22), and 39 activation energies by 4% (0.28 eV, and 7). Denser k-points moved barriers and activation energies by under 1% on average, and δD's prefactor by up to twofold. Compounds' faces weren't tested so. A search can miss a lower form or route. ", "about": "As this defect travels it carries 1 Si atom with it. A migration barrier is the highest saddle of the lowest route found on which the defect advances without end, over the lowest form that has the same atoms, which needn't lie on that route. How much it carries depends on its number too, so the activation energy adds its formation energy, with atoms taken from or given to the bulk. That is an effective energy at 300 °C, with the chemical potentials that the bulk's single defects set at the exact composition. δD is its number per area in equilibrium, with its vibrations' entropy, times its diffusion coefficient and an atom's volume, on a terrace with no steps or thermal expansion. Neither δD nor the activation energy is given where it forms for under 0.15 eV in this slab, since a face with so cheap a defect wouldn't stay as it was cut. Rates are from classical harmonic transition-state theory, with the forms in equilibrium with each other, and are poor for barriers under about 0.15 eV. All methods use r²SCAN's vibrations of all the free atoms, in which any mode under 0.4 THz counts as that, but for a saddle's unstable one. Diffusion is that of a walk on the listed hops. A hop with no prefactor of its own takes that of r²SCAN's limiting one, and a form with no vibrations of its own takes the entropy of r²SCAN's lowest. The walk's count of parallel paths can be threefold off. The temperatures stand for a working chip, an accelerated test and the hottest step in making its wiring, at zero pressure. The current's force isn't calculated here. Lengths are in Å, volumes in Å³, charges in e and moments in μB. Bader charges are rough, and are left out where the program found their basins unstable.", "search": {"about": "The potential tried the extra atom's hops, alone and in exchange with a neighbour. The defect could have at most two further misplaced atoms or empty sites, within about 5 Å, and no deeper than 1.6 Å. That width left out its displaced neighbours. A second search, from another seed, went on from the first. It sought no saddle over 7 eV. r²SCAN screened the likely hops by single points, and refined the lowest routes by climbing-image elastic bands.", "on the potential": {"forms": 6, "elastic bands": 149}, "in r²SCAN": {"single points": 15, "relaxations": 4, "elastic bands": 5}}, "supercell": [[3.2715, -12.2163, 0.0], [8.7018, 8.1442, 0.0], [0.0, 0.0, 23.0]], "top layers of the clean face, in r²SCAN": {"Si": {"mean Bader charge": 1.17}, "Pt": {"mean Bader charge": -0.97}}, "forms, with energies over each method's lowest": [{"form": 1, "energy, eV": {"r²SCAN": 0.0, "PBEsol": 0.0, "RPBE": 0.0}, "in r²SCAN": {"parts": [{"part": "Si adatom", "height over the top": 1.01, "straight beneath": "no atom", "neighbours": {"Si": "1 at 2.32, 1 at 2.59", "Pt": "1 at 2.58, 1 at 2.88"}, "Bader charge": 0.37}], "structure": {"elements, in order": "Si16Pt16Si17Pt32", "positions": [[2.1754, 2.0361, 6.5], [0.0, 0.0, 9.2887], [5.7168, -6.1082, 6.5], [3.5413, -8.1442, 9.2887], [5.9866, -2.0361, 6.5], [3.8112, -4.0721, 9.2887], [6.2565, 2.0361, 6.5], [4.081, 0.0, 9.2887], [6.5263, 6.1082, 6.5], [4.3509, 4.0721, 9.2887], [10.0677, -2.0361, 6.5], [7.8922, -4.0721, 9.2887], [1.6357, -6.1082, 6.5], [8.1621, 0.0, 9.2887], [1.9056, -2.0361, 6.5], [8.4319, 4.0721, 9.2887], [3.4064, -10.1803, 7.8943], [2.0405, 0.0, 7.8943], [3.6763, -6.1082, 7.8943], [5.5819, -8.1442, 7.8943], [3.9461, -2.0361, 7.8943], [5.8517, -4.0721, 7.8943], [4.216, 2.0361, 7.8943], [6.1216, 0.0, 7.8943], [7.7573, -6.1082, 7.8943], [6.3914, 4.0721, 7.8943], [8.0272, -2.0361, 7.8943], [9.9327, -4.0721, 7.8943], [8.297, 2.0361, 7.8943], [10.2026, 0.0, 7.8943], [8.5669, 6.1082, 7.8943], [1.7707, -4.0721, 7.8943], [2.1686, 2.0473, 12.1437], [5.684, -6.1042, 12.1534], [3.5347, -8.1506, 14.8386], [5.9996, -2.0436, 12.1753], [3.7629, -4.0556, 14.8179], [6.2747, 2.0178, 12.1562], [4.088, 0.0061, 14.8377], [6.5045, 6.1064, 12.1287], [4.3385, 4.0563, 14.8358], [10.0744, -2.0472, 12.1798], [7.9022, -4.122, 14.8224], [1.6124, -6.0983, 12.1781], [8.1715, 0.0111, 14.8289], [1.9363, -2.0372, 12.1317], [8.3362, 4.208, 14.8831], [0.1502, 0.0569, 14.9608], [-1.1406, -1.6608, 15.8464], [2.0512, 0.0124, 10.7292], [3.4053, -10.1765, 10.7445], [3.4073, -10.1915, 13.6181], [2.0748, 0.0153, 13.5779], [5.5804, -8.1391, 10.7346], [3.6592, -6.1153, 10.7468], [3.6509, -6.103, 13.5989], [5.5634, -8.1512, 13.5834], [5.8533, -4.0706, 10.748], [3.9619, -2.0338, 10.7359], [3.9482, -2.031, 13.5887], [5.8357, -4.0811, 13.6005], [6.1253, -0.0049, 10.7435], [4.2214, 2.0369, 10.7374], [4.215, 2.0291, 13.5717], [6.1363, -0.0033, 13.5946], [6.3832, 4.0631, 10.7203], [7.7411, -6.1111, 10.7277], [7.7162, -6.1381, 13.5603], [6.3421, 4.0593, 13.5494], [9.9317, -4.0673, 10.7526], [8.0305, -2.033, 10.7505], [8.0435, -2.0544, 13.6104], [9.9642, -4.0997, 13.6372], [10.1973, -0.0014, 10.7469], [8.2979, 2.0375, 10.752], [8.2902, 2.0859, 13.6397], [10.1999, 0.0089, 13.5923], [1.7707, -4.0799, 10.7411], [8.5759, 6.1127, 10.7152], [8.5698, 6.1653, 13.4982], [1.712, -4.056, 13.6043]]}}}], "hops, with energies likewise": [{"hop": 1, "from form": 1, "to form": 1, "moves": ["Si goes 0.87 Å"], "saddle, eV": {"r²SCAN": 0.02, "PBEsol": 0.0, "RPBE": 0.02}, "r²SCAN Vineyard prefactor from form 1, THz": 1.8}, {"hop": 2, "from form": 1, "to form": 1, "moves": ["Si goes 2.15 Å"], "saddle, eV": {"r²SCAN": 0.12, "PBEsol": 0.2, "RPBE": 0.13}, "r²SCAN Vineyard prefactor from form 1, THz": 0.57}, {"hop": 3, "from form": 1, "to form": 1, "moves": ["Si goes 2.02 Å"], "saddle, eV": {"r²SCAN": 0.25, "PBEsol": 0.21, "RPBE": 0.2}, "r²SCAN Vineyard prefactor from form 1, THz": 2.3}], "directions": {"along [-110]": {"the hops in one period of r²SCAN's route, each in some orientation and sense": [2, 1, 2, 1], "limiting hop": {"r²SCAN": 2, "PBEsol": 2, "RPBE": 2}, "migration barrier, eV": {"r²SCAN": 0.12, "PBEsol": 0.2, "RPBE": 0.13, "spread": "0.08 eV, or 51% of their mean size"}, "activation energy, with its formation, eV": {"r²SCAN": 1.84, "PBEsol": 1.84, "RPBE": 1.71, "spread": "0.13 eV, or 7% of their mean size"}, "rates": {"r²SCAN unstable mode, i THz": 2.4, "r²SCAN Vineyard prefactor from form 1, in the fixed cell, THz": 0.57, "log10 of the passages over one such saddle each way, per second, over the number of defects in the lowest form": {"100 °C": {"r²SCAN": 10.1, "PBEsol": 9.0, "RPBE": 10.0, "spread": 1.1}, "300 °C": {"r²SCAN": 10.7, "PBEsol": 10.0, "RPBE": 10.6, "spread": 0.7}, "400 °C": {"r²SCAN": 10.8, "PBEsol": 10.2, "RPBE": 10.8, "spread": 0.6}}}, "log10 of the defect's own diffusion coefficient at 300 °C, in cm²/s": {"r²SCAN": -4.8, "PBEsol": -5.4, "RPBE": -4.8}, "log10 of δD, in cm³/s": {"100 °C": {"r²SCAN": -35.5, "PBEsol": -35.5, "RPBE": -33.8, "spread": 1.7}, "300 °C": {"r²SCAN": -26.8, "PBEsol": -26.8, "RPBE": -25.7, "spread": 1.1}, "400 °C": {"r²SCAN": -24.4, "PBEsol": -24.4, "RPBE": -23.5, "spread": 0.9}}, "limiting saddle, in r²SCAN": {"moving atoms": [{"element": "Si", "off the straight line": 0.23, "neighbours": {"Si": "2 at 2.38", "Pt": "1 at 2.51"}, "Bader charge": 0.26}], "structure": {"elements, in order": "Si16Pt16Si17Pt32", "positions": [[2.1754, 2.0361, 6.5], [0.0, 0.0, 9.2887], [5.7168, -6.1082, 6.5], [3.5413, -8.1442, 9.2887], [5.9866, -2.0361, 6.5], [3.8112, -4.0721, 9.2887], [6.2565, 2.0361, 6.5], [4.081, 0.0, 9.2887], [6.5263, 6.1082, 6.5], [4.3509, 4.0721, 9.2887], [10.0677, -2.0361, 6.5], [7.8922, -4.0721, 9.2887], [1.6357, -6.1082, 6.5], [8.1621, 0.0, 9.2887], [1.9056, -2.0361, 6.5], [8.4319, 4.0721, 9.2887], [3.4064, -10.1803, 7.8943], [2.0405, 0.0, 7.8943], [3.6763, -6.1082, 7.8943], [5.5819, -8.1442, 7.8943], [3.9461, -2.0361, 7.8943], [5.8517, -4.0721, 7.8943], [4.216, 2.0361, 7.8943], [6.1216, 0.0, 7.8943], [7.7573, -6.1082, 7.8943], [6.3914, 4.0721, 7.8943], [8.0272, -2.0361, 7.8943], [9.9327, -4.0721, 7.8943], [8.297, 2.0361, 7.8943], [10.2026, 0.0, 7.8943], [8.5669, 6.1082, 7.8943], [1.7707, -4.0721, 7.8943], [2.1726, 2.0455, 12.1527], [5.7058, -6.1067, 12.1601], [3.5345, -8.1322, 14.8365], [5.9972, -2.0372, 12.1601], [3.7848, -4.0487, 14.8081], [6.2589, 2.0269, 12.1527], [4.0747, 0.0073, 14.8277], [6.5104, 6.1072, 12.1391], [4.3568, 4.0652, 14.8276], [10.0769, -2.0331, 12.1608], [7.9181, -4.0951, 14.8082], [1.6262, -6.1109, 12.1608], [8.1684, -0.0116, 14.8366], [1.9212, -2.0349, 12.139], [8.3926, 4.0492, 14.8893], [0.0388, 0.0234, 14.8893], [-0.1352, -2.0359, 16.0725], [2.0452, 0.0065, 10.7311], [3.409, -10.1793, 10.7477], [3.413, -10.1792, 13.6119], [2.0515, 0.0092, 13.5764], [5.5834, -8.1402, 10.7398], [3.6732, -6.1116, 10.7434], [3.6685, -6.1005, 13.5891], [5.5737, -8.1449, 13.5924], [5.8516, -4.072, 10.7456], [3.9564, -2.0346, 10.7309], [3.9566, -2.022, 13.5729], [5.8514, -4.072, 13.5947], [6.1199, -0.0038, 10.7397], [4.2158, 2.0361, 10.7374], [4.2157, 2.0362, 13.5768], [6.1292, 0.0011, 13.5924], [6.3865, 4.0658, 10.7311], [7.7468, -6.1095, 10.731], [7.7463, -6.1219, 13.573], [6.3799, 4.0632, 13.5764], [9.9328, -4.0672, 10.7396], [8.0299, -2.0325, 10.7434], [8.0344, -2.0434, 13.5891], [9.9637, -4.0656, 13.5873], [10.2025, 0.0001, 10.738], [8.2941, 2.0351, 10.7477], [8.2899, 2.0353, 13.612], [10.2024, 0.0002, 13.5886], [1.7703, -4.0769, 10.7396], [8.5667, 6.1082, 10.7438], [8.5667, 6.1084, 13.5593], [1.7393, -4.0783, 13.5871]]}}}, "across [-110]": {"the hops in one period of r²SCAN's route, each in some orientation and sense": [3, 1, 2], "limiting hop": {"r²SCAN": 3, "PBEsol": 3, "RPBE": 3}, "migration barrier, eV": {"r²SCAN": 0.25, "PBEsol": 0.21, "RPBE": 0.2, "spread": "0.04 eV, or 20% of their mean size"}, "activation energy, with its formation, eV": {"r²SCAN": 1.96, "PBEsol": 1.85, "RPBE": 1.79, "spread": "0.17 eV, or 9% of their mean size"}, "rates": {"r²SCAN unstable mode, i THz": 1.6, "r²SCAN Vineyard prefactor from form 1, in the fixed cell, THz": 2.3, "log10 of the passages over one such saddle each way, per second, over the number of defects in the lowest form": {"100 °C": {"r²SCAN": 9.0, "PBEsol": 9.5, "RPBE": 9.6, "spread": 0.6}, "300 °C": {"r²SCAN": 10.2, "PBEsol": 10.5, "RPBE": 10.6, "spread": 0.4}, "400 °C": {"r²SCAN": 10.5, "PBEsol": 10.8, "RPBE": 10.8, "spread": 0.3}}}, "log10 of the defect's own diffusion coefficient at 300 °C, in cm²/s": {"r²SCAN": -5.3, "PBEsol": -5.5, "RPBE": -5.0}, "log10 of δD, in cm³/s": {"100 °C": {"r²SCAN": -36.5, "PBEsol": -35.6, "RPBE": -34.3, "spread": 2.2}, "300 °C": {"r²SCAN": -27.4, "PBEsol": -26.9, "RPBE": -26.0, "spread": 1.4}, "400 °C": {"r²SCAN": -24.8, "PBEsol": -24.5, "RPBE": -23.7, "spread": 1.1}}, "limiting saddle, in r²SCAN": {"moving atoms": [{"element": "Si", "off the straight line": 0.43, "neighbours": {"Si": "1 at 2.29", "Pt": "2 at 2.68"}, "Bader charge": 0.47}], "structure": {"elements, in order": "Si16Pt16Si17Pt32", "positions": [[2.1754, 2.0361, 6.5], [0.0, 0.0, 9.2887], [5.7168, -6.1082, 6.5], [3.5413, -8.1442, 9.2887], [5.9866, -2.0361, 6.5], [3.8112, -4.0721, 9.2887], [6.2565, 2.0361, 6.5], [4.081, 0.0, 9.2887], [6.5263, 6.1082, 6.5], [4.3509, 4.0721, 9.2887], [10.0677, -2.0361, 6.5], [7.8922, -4.0721, 9.2887], [1.6357, -6.1082, 6.5], [8.1621, 0.0, 9.2887], [1.9056, -2.0361, 6.5], [8.4319, 4.0721, 9.2887], [3.4064, -10.1803, 7.8943], [2.0405, 0.0, 7.8943], [3.6763, -6.1082, 7.8943], [5.5819, -8.1442, 7.8943], [3.9461, -2.0361, 7.8943], [5.8517, -4.0721, 7.8943], [4.216, 2.0361, 7.8943], [6.1216, 0.0, 7.8943], [7.7573, -6.1082, 7.8943], [6.3914, 4.0721, 7.8943], [8.0272, -2.0361, 7.8943], [9.9327, -4.0721, 7.8943], [8.297, 2.0361, 7.8943], [10.2026, 0.0, 7.8943], [8.5669, 6.1082, 7.8943], [1.7707, -4.0721, 7.8943], [2.1814, 2.0297, 12.185], [5.7095, -6.1133, 12.1495], [3.5483, -8.1516, 14.8185], [5.9801, -2.0291, 12.1565], [3.8038, -4.068, 14.8174], [6.2545, 2.0435, 12.1583], [4.0577, 0.025, 14.8184], [6.5223, 6.1125, 12.1283], [4.3825, 4.0948, 14.8722], [10.0733, -2.0291, 12.1495], [7.8987, -4.079, 14.8088], [1.6377, -6.1101, 12.1539], [8.1586, 0.0077, 14.8172], [1.8984, -2.0336, 12.1582], [8.5708, 3.9235, 14.9749], [-0.0248, -0.0298, 14.872], [-1.5879, -2.6633, 15.8144], [2.0439, 0.0077, 10.7418], [3.4155, -10.1783, 10.7478], [3.4048, -10.1972, 13.6031], [2.0129, -0.0199, 13.5957], [5.5794, -8.1531, 10.7478], [3.6764, -6.1111, 10.7364], [3.6854, -6.1128, 13.5811], [5.599, -8.1436, 13.6032], [5.8489, -4.07, 10.7401], [3.9439, -2.0342, 10.7399], [3.9407, -2.0258, 13.5883], [5.8477, -4.0655, 13.581], [6.1198, 0.0023, 10.7399], [4.2081, 2.0332, 10.7418], [4.2377, 2.0623, 13.5958], [6.1117, 0.0061, 13.5882], [6.387, 4.0647, 10.7443], [7.7494, -6.1105, 10.7251], [7.7416, -6.1051, 13.5555], [6.4253, 4.1209, 13.6156], [9.9356, -4.0643, 10.7251], [8.0252, -2.0331, 10.7401], [8.0208, -2.0316, 13.5809], [9.9307, -4.0562, 13.5554], [10.2056, -0.0003, 10.7364], [8.2993, 2.0338, 10.7367], [8.2975, 2.0359, 13.5849], [10.2067, -0.0093, 13.5811], [1.7728, -4.0745, 10.7367], [8.5745, 6.1121, 10.7444], [8.516, 6.0776, 13.6157], [1.7709, -4.0725, 13.585]]}}}}, "for reference, copper's adatom on (111), calculated alike": {"migration barrier, eV": {"r²SCAN": 0.05, "PBEsol": 0.05, "RPBE": 0.05}, "activation energy, with its formation, eV": {"r²SCAN": 0.94, "PBEsol": 0.99, "RPBE": 0.75}}, "run_times": ["r²SCAN relaxation of the crystal, and its stresses in each functional, in the DFT code (3 atoms): 110 s on 16 vCPUs (AMD EPYC).", "r²SCAN relaxation of the clean face in the DFT code (10 atoms): 11 s on 16 vCPUs (AMD EPYC).", "r²SCAN relaxation, 5 runs (80 to 81 atoms): 9 to 23 s each on one H100.", "r²SCAN single point, with a search for lower electronic states, in the DFT code, 5 runs (80 to 81 atoms): 33 to 45 s each on one H100.", "PBEsol single point, with a search for lower electronic states, in the DFT code, 5 runs (80 to 81 atoms): 15 to 30 s each on one H100.", "RPBE single point, with a search for lower electronic states, in the DFT code, 5 runs (80 to 81 atoms): 15 to 24 s each on one H100.", "r²SCAN vibrations in the DFT code (80 atoms): 59 s on one H100.", "search for forms and paths on a learned potential (81 atoms): 1,178 s on 16 vCPUs (Intel Xeon).", "r²SCAN single points on proposed structures in the DFT code, 4 runs (81 atoms): 20 to 27 s each on one H100.", "r²SCAN climbing-image elastic band in the DFT code, 5 runs (81 atoms): 38 to 62 s each on one H100.", "r²SCAN vibrations, for some of the atoms, in the DFT code, 8 runs (81 atoms): 288 to 372 s each on one H100.", "search for forms and paths on a learned potential (81 atoms): 826 s on 32 vCPUs (AMD EPYC)."]}